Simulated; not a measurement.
{"title": "First ligand exchange, on AlN(10-10), with one NH₂ on each top Al and one H on each top N: AlBr₃ monomer binds at N–H and loses Br as HBr", "sort": "first ligand exchange", "process": "Steps of this sort occur in a precursor's half-cycle of atomic layer deposition. These molecules and this surface are one of many combinations that were calculated for comparison, and need not be a working process.", "equation": "N–H* + AlBr₃ → N–AlBr₂* + HBr", "notation": "A star marks what is bound to the surface. AlBr₃ arrives as a monomer. Such compounds can form dimers or chains, and the energies leave out what it takes to part those.", "surface": "AlN(10-10), with one NH₂ on each top Al and one H on each top N", "molecules": ["AlBr₃, aluminium tribromide", "HBr, hydrogen bromide"], "series": [{"series": "on several surfaces: AlBr₃ monomer binds at X–H and loses Br as HBr", "what_changes": "the surface", "here": "AlN(10-10), with one NH₂ on each top Al and one H on each top N"}, {"series": "on AlN(10-10), with one NH₂ on each top Al and one H on each top N: AlL₃ binds at N–H and loses L as HL", "what_changes": "the ligand L", "here": "Br (monomer)"}], "method": {"slab": "The slab was cut from the bulk crystal, with 4 bilayers and the same ending on its back. That and the lowest 2 bilayers are held. The best arrangements from annealing with the learned potential PET-MAD-S were at most 0.01 eV lower in DFT. The cell has r²SCAN+rVV10's own lattice constants. For this record DFT relaxed all but the 72 held atoms of the slab's 144 (Al₄₈N₆₀H₃₆), in a periodic cell of 10.56 by 9.95 Å at 118° (0.93 nm²) that is 30 Å high.", "dft": "Plane-wave PAW DFT in our DFT code, with a cutoff of 510 eV (around which the plane waves fade out), the Γ point alone, Gaussian smearing of 0.01 eV and a dipole correction. Each gas is one molecule in a box, at the same cutoff. Structures were converged on r²SCAN+rVV10's own forces, to 0.03 eV/Å unless a doubt says otherwise, by our optimiser, in which a learned potential only chooses the next point. Each energy is then a single point with a search for lower electronic states, magnetic ones included. The values in HSE06-D3(BJ), rev-vdW-DF2, RPBE and ωB97M-V are such single points on r²SCAN+rVV10's structures, and not those methods' own minima or saddles. RPBE has no dispersion term, so can put a state that dispersion binds, as it does a large adsorbed molecule, far too high.", "search": "Paths were searched with the potential PET-MAD (PET-MAD-S 1.6, learned from r²SCAN without spin), with D3(BJ) added. From 30 choices of reacting atoms it relaxed 209 poses with the bonds half made, tried to climb from 32 of them to saddles, and drove the bonds from 20 other starts, and found 31 paths, repeats included. The choices were of these sorts: at an NH₂ bonded to one Al, with that group's own hydrogen; at an NH₂ bonded to one Al, with the proton brought to an NH₂ bonded to one Al; at an NH bonded to three Al, with that group's own hydrogen; at an NH bonded to three Al, with the proton brought to an NH₂ bonded to one Al; at an NH₂ bonded to one Al, with the proton of a neighbour, an NH bonded to three Al; at an NH₂ bonded to one Al, with the proton of a neighbour, an NH₂ bonded to one Al; at an NH bonded to three Al, with the proton of a neighbour, an NH₂ bonded to one Al; at an NH bonded to three Al, with the proton of a neighbour, an NH bonded to three Al; and 4 more. A second learned potential made 157 further searches for saddles and relaxed 200 poses of the adsorbed gas. The path that is given began as the second potential's proposal. 8 of the lowest paths were then tried in DFT. The record gives one that runs downhill from the gas if there is one, and otherwise the lowest, preferring those without side reactions. Each saddle has a negative curvature in DFT, and was followed down on both sides. A lower path, or another reaction altogether, may exist. Any barrier between the gas and the path's start wasn't searched for in DFT.", "zero_point_terms": "They are harmonic, from the vibrations of 12 atoms at and around the reacting bonds, with all the others held. Each is for r²SCAN+rVV10's own states, and needn't suit a method whose value is between others.", "warnings": "The optimiser's points go through the program's interface for dynamics, which can warn of a trajectory's energy whenever the search jumps to an unrelated structure. A real change of electronic state at a given structure shows against its single point, and is then listed as a doubt."}, "known_errors": ["This sort of step missed our check against measurements. Against 4 measured apparent activation energies, of silanes with silica's OH and of water with Al–CH₃, with zero-point terms added, r²SCAN+rVV10 was off by 0.27 eV on average (31% of their mean size), and too low in 2. On the same structures the error was 0.26 eV (30%) in HSE06-D3(BJ), 0.28 eV (33%) in rev-vdW-DF2, 0.48 eV (56%) in RPBE. Of 5 differences over 0.3 eV between those cases, r²SCAN+rVV10 had the right sign in 3, and was off by 0.45 eV (55%) on average. One reference was measured in supercritical CO₂, and one is our slope through two measured rates. No barrier of a metal precursor, or on a nitride, was checked. As a rough test of energies, one molecule's ligand exchanges in r²SCAN+rVV10 released this share of a whole cycle's measured heat, which includes the film's condensation: 72% for Al₂O₃.", "In 97 random steps of this kind, searched with one potential, a second search with twice the tries found a path more than 0.1 eV lower, or one with no barrier, in 16, where barriers averaged 0.9 eV. Three slower ones hadn't ended, and neither search can find a mechanism that wasn't among its routes.", "On our structures, mostly of non-metals, VASP's single points repeated 133 of r²SCAN+rVV10's barriers to 0.008 eV on average (1% of their mean size), and 159 reaction energies to 0.012 eV (1%). A finer k-mesh moved such values by under 0.01 eV on average (under 1%), and by 0.17 eV at most.", "Energies are electronic ones, extrapolated to no smearing, with no zero-point, thermal or entropy terms and no spin–orbit coupling. They hold for this slab and coverage, and the slab's size wasn't varied for this case."], "reacting_bonds": {"site_and_mechanism": "at an NH₂ bonded to one Al, with the proton brought to an NH₂ bonded to one Al", "bonds_to_form": ["Al145–N103"], "bonds_to_break": ["N103–H105", "Al145–Br146"], "pairs_that_the_search_drew_together": ["H105–Br146", "H105–N109"]}, "outcome": "Two saddles were found on the path. The path's largest rise is from the path's end to the products apart.", "values": [{"quantity": "barrier", "definition": "The energy of saddle 2 less that of the adsorbed complex. It's the path's largest rise from a minimum to a later saddle. The path itself starts 0.18 eV above the latter, and no barrier between those two was calculated. In HSE06-D3(BJ), rev-vdW-DF2 and ωB97M-V, another of the path's saddles or minima gives a larger value, which is the one given.", "eV": {"r²SCAN+rVV10": 0.53, "HSE06-D3(BJ)": 0.62, "rev-vdW-DF2": 0.52, "RPBE": 0.49, "ωB97M-V": 0.61}, "agreement": "The slab's 4 methods with dispersion span 0.10 eV, or 19% of r²SCAN+rVV10's value.", "zero_point_term_to_add_eV": {"r²SCAN+rVV10": -0.01}}, {"quantity": "saddle's energy from the gas", "definition": "The energy of saddle 2 less that of the reactants apart. It's negative where the saddle lies below the gas's level. In HSE06-D3(BJ), rev-vdW-DF2 and ωB97M-V, another of the path's saddles or minima gives a larger value, which is the one given.", "eV": {"r²SCAN+rVV10": -1.89, "HSE06-D3(BJ)": -2.12, "rev-vdW-DF2": -1.64, "RPBE": -0.46, "ωB97M-V": -1.83}, "agreement": "The slab's 4 methods with dispersion agree on the sign, and span 0.48 eV, or 25% of r²SCAN+rVV10's value. RPBE, without dispersion, has the same sign as r²SCAN+rVV10.", "zero_point_term_to_add_eV": {"r²SCAN+rVV10": 0.05}}, {"quantity": "reverse barrier", "definition": "The energy of saddle 2 less that of the path's end. It's the largest such rise on the way back from the path's end. In HSE06-D3(BJ), rev-vdW-DF2 and ωB97M-V, another of the path's saddles or minima gives a larger value, which is the one given.", "eV": {"r²SCAN+rVV10": 0.62, "HSE06-D3(BJ)": 0.69, "rev-vdW-DF2": 0.59, "RPBE": 0.54, "ωB97M-V": 0.66}, "agreement": "The slab's 4 methods with dispersion span 0.10 eV, or 16% of r²SCAN+rVV10's value.", "zero_point_term_to_add_eV": {"r²SCAN+rVV10": -0.02}}, {"quantity": "largest rise", "definition": "Each method's own largest rise from one state to a later one, between the reactants and the products, among the states that it calculated. In r²SCAN+rVV10 it's from the path's end to the products apart.", "eV": {"HSE06-D3(BJ)": 1.51, "rev-vdW-DF2": 1.3, "RPBE": 0.7, "ωB97M-V": 1.36}, "zero_point_term_to_add_eV": {"r²SCAN+rVV10": -0.21}}, {"quantity": "adsorption energy", "definition": "The energy of the adsorbed complex less that of the reactants apart. It's negative where the gas binds, before it reacts. Only places near the reacting sites were searched.", "eV": {"r²SCAN+rVV10": -2.42, "HSE06-D3(BJ)": -2.73, "rev-vdW-DF2": -2.16, "RPBE": -0.95, "ωB97M-V": -2.44}, "agreement": "The slab's 4 methods with dispersion agree on the sign, and span 0.57 eV, or 24% of r²SCAN+rVV10's value. RPBE, without dispersion, has the same sign as r²SCAN+rVV10.", "zero_point_term_to_add_eV": {"r²SCAN+rVV10": 0.05}}, {"quantity": "reaction energy", "definition": "The energy of the products apart less that of the reactants apart. It's negative where the step releases energy. The surface after was relaxed from this path's end, and may not be in its lowest form.", "eV": {"r²SCAN+rVV10": -1.08, "HSE06-D3(BJ)": -1.3, "rev-vdW-DF2": -0.93, "RPBE": -0.29, "ωB97M-V": -1.14}, "agreement": "The slab's 4 methods with dispersion agree on the sign, and span 0.37 eV, or 34% of r²SCAN+rVV10's value. RPBE, without dispersion, has the same sign as r²SCAN+rVV10.", "zero_point_term_to_add_eV": {"r²SCAN+rVV10": -0.14}}, {"quantity": "reaction energy to the lowest product found", "definition": "The same equation's energy, to the lowest product of a separate search over sites and conformers, which a learned potential proposed and DFT relaxed. No path to that product was calculated. This case's series take this value. Its route or site, before it relaxed: at an NH bonded to three Al, with that group's own hydrogen, from a start that also touches an NH bonded to three Al. In it N91 is bonded to H115, Al74, Al76 and Al85; N93 is bonded to Al76, Al78, Al87 and Al145; Al145 is bonded to N93, N106, N103, Br146 and Br148.", "eV": {"r²SCAN+rVV10": -1.55, "HSE06-D3(BJ)": -1.87, "rev-vdW-DF2": -1.37, "RPBE": -0.39, "ωB97M-V": -1.63}, "agreement": "The slab's 4 methods with dispersion agree on the sign, and span 0.50 eV, or 32% of r²SCAN+rVV10's value. RPBE, without dispersion, has the same sign as r²SCAN+rVV10."}, {"quantity": "reaction energy before anything leaves", "definition": "The energy of the path's end less that of the reactants apart. At the path's end the acid is a salt, with its proton on N109, 2.1 Å from the halide.", "eV": {"r²SCAN+rVV10": -2.51, "HSE06-D3(BJ)": -2.81, "rev-vdW-DF2": -2.23, "RPBE": -0.99, "ωB97M-V": -2.49}, "agreement": "The slab's 4 methods with dispersion agree on the sign, and span 0.58 eV, or 23% of r²SCAN+rVV10's value. RPBE, without dispersion, has the same sign as r²SCAN+rVV10.", "zero_point_term_to_add_eV": {"r²SCAN+rVV10": 0.07}}, {"quantity": "desorption energy of what leaves", "definition": "The energy of the products apart less that of the path's end. It includes the surface's relaxation afterwards, and no barrier to it was searched for. At the path's end the acid is a salt, with its proton on N109, 2.1 Å from the halide.", "eV": {"HSE06-D3(BJ)": 1.51, "rev-vdW-DF2": 1.3, "RPBE": 0.7, "ωB97M-V": 1.36}, "zero_point_term_to_add_eV": {"r²SCAN+rVV10": -0.21}}], "rate_constants": {"about": "log₁₀ of rates in s⁻¹ over one saddle at one site, by harmonic transition-state theory. Each takes its method's energies, and r²SCAN+rVV10's quantum vibrations of the atoms that the zero-point terms cover, with those under 50 cm⁻¹ raised to that. The spread is that of the methods with dispersion. It isn't the whole error, since tunnelling, other paths, anharmonic motion and the other atoms' entropy are left out. None is given where a barrier is too low for the theory, or from a molecule that the method binds by under 3kT. They haven't been checked against measurements, and aren't rates of growth or etching.", "tables": [{"of": "From the adsorbed complex over saddle 2. The molecule can desorb instead, so this doesn't rank gases by how readily they react. In HSE06-D3(BJ) another saddle or minimum gives a larger rise, so there the step is probably slower. The products lie above this saddle, so the whole step can be far slower.", "rates": [{"celsius": 100, "log10_per_second": {"r²SCAN+rVV10": 5.1, "HSE06-D3(BJ)": 5.0, "rev-vdW-DF2": 5.4, "RPBE": 5.5, "ωB97M-V": 4.2}, "spread_in_decades": 1.2}, {"celsius": 200, "log10_per_second": {"r²SCAN+rVV10": 6.5, "HSE06-D3(BJ)": 6.5, "rev-vdW-DF2": 6.8, "RPBE": 6.9, "ωB97M-V": 5.9}, "spread_in_decades": 0.9}, {"celsius": 300, "log10_per_second": {"r²SCAN+rVV10": 7.4, "HSE06-D3(BJ)": 7.4, "rev-vdW-DF2": 7.7, "RPBE": 7.7, "ωB97M-V": 6.9}, "spread_in_decades": 0.8}, {"celsius": 400, "log10_per_second": {"r²SCAN+rVV10": 8.1, "HSE06-D3(BJ)": 8.0, "rev-vdW-DF2": 8.3, "RPBE": 8.3, "ωB97M-V": 7.6}, "spread_in_decades": 0.7}]}, {"of": "Backwards from the path's end over saddle 2. The molecule can desorb instead, so this doesn't rank gases by how readily they react. In HSE06-D3(BJ) another saddle or minimum gives a larger rise, so there the step is probably slower.", "rates": [{"celsius": 100, "log10_per_second": {"r²SCAN+rVV10": 4.0, "HSE06-D3(BJ)": 4.2, "rev-vdW-DF2": 4.6, "RPBE": 5.2, "ωB97M-V": 3.8}, "spread_in_decades": 0.8}, {"celsius": 200, "log10_per_second": {"r²SCAN+rVV10": 5.7, "HSE06-D3(BJ)": 5.9, "rev-vdW-DF2": 6.2, "RPBE": 6.7, "ωB97M-V": 5.5}, "spread_in_decades": 0.7}, {"celsius": 300, "log10_per_second": {"r²SCAN+rVV10": 6.8, "HSE06-D3(BJ)": 7.0, "rev-vdW-DF2": 7.2, "RPBE": 7.6, "ωB97M-V": 6.7}, "spread_in_decades": 0.5}, {"celsius": 400, "log10_per_second": {"r²SCAN+rVV10": 7.6, "HSE06-D3(BJ)": 7.8, "rev-vdW-DF2": 8.0, "RPBE": 8.3, "ωB97M-V": 7.5}, "spread_in_decades": 0.5}]}]}, "notes": ["Where two minima follow each other on the path, the saddle between them wasn't located. They can differ in conformation or in bonding."], "states": {"about": "All of these are r²SCAN+rVV10's, unless a key names another method. An atom's number is its place in the cell, and a bonded neighbour is any atom within about 1.3 times the sum of the covalent radii, which at a saddle can be a mere contact. Energies count from the surface before the step, with any arriving gas far away. An imaginary wavenumber is from DFT's curvature along a direction that the optimiser's model gave, so its size is a lower limit. Stiff vibrations are the harmonic ones above 1300 cm⁻¹, of the atoms around the reacting bonds alone. A slab's gap and edges are those of the whole thin slab at its k-points, surface states and underside included, so they aren't the material's own. Where a molecule has no bound empty level, its LUMO is a state of its box. The dipole is the whole cell's, and is positive where its positive end is on top.", "in_order": [{"state": "the surface before the step", "is": "a minimum", "lengths_Å": {"N103–H105": 1.01, "H105–N109": 3.62}, "stiff_vibrations_per_cm": [1570, 1587, 3472, 3483, 3580, 3585], "bonded_neighbours_Å": {"N103": "H105 1.01, H104 1.01, Al87 1.83", "H105": "N103 1.01", "N109": "H111 1.01, H110 1.01, Al89 1.83"}, "bader_charges_e": {"N103": -1.55, "H105": 0.35, "N109": -1.55}, "gap_eV": {"r²SCAN+rVV10": 4.15, "HSE06-D3(BJ)": 4.92}, "band_edges_from_the_vacuum_eV": {"r²SCAN+rVV10": {"highest_filled": -5.27, "lowest_empty": -1.12}, "HSE06-D3(BJ)": {"highest_filled": -5.92, "lowest_empty": -1.0}}, "dipole_e_Å": 0.0}, {"state": "the arriving gas", "is": "a molecule of AlBr₃", "lengths_Å": {"Al145–Br146": 2.22}, "bonded_neighbours_Å": {"Al145": "Br147 2.22, Br148 2.22, Br146 2.22", "Br146": "Al145 2.22"}, "bader_charges_e": {"Al145": 2.34, "Br146": -0.78}, "homo_lumo_gap_eV": {"r²SCAN+rVV10": 5.58, "HSE06-D3(BJ)": 6.13}}, {"state": "the adsorbed complex", "is": "a minimum off the path, the lowest that was found with the gas whole, which may lie at another site", "energy_eV": -2.42, "lengths_Å": {"Al145–Br146": 2.51, "Al145–N97": 1.97, "Al145–N103": 2.06}, "stiff_vibrations_per_cm": [1573, 1605, 3377, 3437, 3486, 3579], "bonded_neighbours_Å": {"N97": "H99 1.02, H98 1.02, Al85 1.90, Al145 1.97", "N103": "H104 1.02, H105 1.02, Al87 1.90, Al145 2.06", "Al145": "N97 1.97, N103 2.06, Br148 2.31, Br147 2.41, Br146 2.51", "Br146": "Al145 2.51"}, "bader_charges_e": {"N97": -1.65, "N103": -1.64, "Al145": 2.44, "Br146": -0.78, "sum over the atoms from the gas": 0.06}, "gap_eV": {"r²SCAN+rVV10": 3.86, "HSE06-D3(BJ)": 4.51}, "dipole_e_Å": -1.18, "other_bonds_since_the_reactants": "N97–Al145 formed"}, {"state": "the path's start", "is": "a minimum", "energy_eV": -2.24, "lengths_Å": {"Al145–N103": 1.94, "N103–H105": 1.03, "Al145–Br146": 2.3, "H105–Br146": 4.3, "H105–N109": 2.25}}, {"state": "saddle 1", "is": "a saddle", "energy_eV": -1.91, "lengths_Å": {"Al145–N103": 1.89, "N103–H105": 1.33, "Al145–Br146": 2.31, "H105–Br146": 4.55, "H105–N109": 1.31}, "angles_deg": {"H105–N103–Al145": 100, "Br146–Al145–N103": 116}, "imaginary_wavenumber_per_cm": 1028, "stiff_vibrations_per_cm": [1490, 1612, 1655, 3397, 3450, 3525], "bonded_neighbours_Å": {"N103": "H104 1.02, H105 1.33, Al87 1.88, Al145 1.89", "H105": "N109 1.31, N103 1.33", "N109": "H110 1.01, H111 1.02, H105 1.31, Al89 1.88", "Al145": "N103 1.89, Br147 2.29, Br146 2.31, Br148 2.33", "Br146": "Al145 2.31"}, "bader_charges_e": {"N103": -1.83, "H105": 0.49, "N109": -1.47, "Al145": 2.42, "Br146": -0.81}, "gap_eV": {"r²SCAN+rVV10": 3.77, "HSE06-D3(BJ)": 4.51}, "dipole_e_Å": -1.04}, {"state": "intermediate 1", "is": "a minimum", "energy_eV": -2.22, "lengths_Å": {"Al145–N103": 1.82, "N103–H105": 2.77, "Al145–Br146": 2.35, "H105–Br146": 5.23, "H105–N109": 1.02}}, {"state": "intermediate 2", "is": "a minimum", "energy_eV": -1.89, "lengths_Å": {"Al145–N103": 1.84, "N103–H105": 3.09, "Al145–Br146": 2.69, "H105–Br146": 2.31, "H105–N109": 1.04}, "other_bonds_since_the_reactants": "N97–Al145 formed"}, {"state": "saddle 2", "is": "a saddle", "energy_eV": -1.89, "lengths_Å": {"Al145–N103": 1.83, "N103–H105": 3.11, "Al145–Br146": 2.86, "H105–Br146": 2.25, "H105–N109": 1.05}, "angles_deg": {"H105–N103–Al145": 104, "Br146–Al145–N103": 82}, "imaginary_wavenumber_per_cm": 41, "stiff_vibrations_per_cm": [1405, 1618, 1662, 2511, 2922, 3510, 3514], "bonded_neighbours_Å": {"N103": "H104 1.02, Al87 1.79, Al145 1.83", "H105": "N109 1.05", "N109": "H110 1.02, H105 1.05, H111 1.07, Al89 1.93", "Al145": "N103 1.83, N97 2.05, Br148 2.30, Br147 2.42, Br146 2.86", "Br146": "Al145 2.86"}, "bader_charges_e": {"N103": -1.94, "H105": 0.46, "N109": -1.43, "Al145": 2.43, "Br146": -0.77}, "gap_eV": {"r²SCAN+rVV10": 3.19, "HSE06-D3(BJ)": 3.78}, "dipole_e_Å": -1.33, "other_bonds_since_the_reactants": "N97–Al145 formed"}, {"state": "the path's end", "is": "a minimum", "energy_eV": -2.51, "lengths_Å": {"Al145–N103": 1.81, "N103–H105": 3.17, "Al145–Br146": 4.79, "H105–Br146": 2.07, "H105–N109": 1.06}, "stiff_vibrations_per_cm": [1366, 1573, 1640, 2712, 3266, 3366, 3418], "bonded_neighbours_Å": {"N103": "H104 1.03, Al87 1.80, Al145 1.81", "H105": "N109 1.06", "N109": "H110 1.02, H111 1.03, H105 1.06, Al89 1.93", "Al145": "N103 1.81, N97 1.95, Br147 2.27, Br148 2.34", "Br146": "none"}, "bader_charges_e": {"N103": -2.0, "H105": 0.46, "N109": -1.42, "Al145": 2.45, "Br146": -0.72}, "gap_eV": {"r²SCAN+rVV10": 3.43, "HSE06-D3(BJ)": 4.09}, "dipole_e_Å": -1.31, "other_bonds_since_the_reactants": "N97–Al145 formed"}, {"state": "the surface after the step", "is": "a minimum", "lengths_Å": {"Al145–N103": 1.8}, "stiff_vibrations_per_cm": [1547, 3493, 3557, 3641], "bonded_neighbours_Å": {"N103": "H104 1.02, Al145 1.80, Al87 1.80", "N109": "H110 1.01, H111 1.01, Al89 1.81", "Al145": "N103 1.80, N97 1.93, Br147 2.30, Br148 2.33"}, "bader_charges_e": {"N103": -1.96, "N109": -1.57, "Al145": 2.46}, "gap_eV": {"r²SCAN+rVV10": 3.98, "HSE06-D3(BJ)": 4.69}, "band_edges_from_the_vacuum_eV": {"r²SCAN+rVV10": {"highest_filled": -6.7, "lowest_empty": -2.72}, "HSE06-D3(BJ)": {"highest_filled": -7.32, "lowest_empty": -2.63}}, "dipole_e_Å": -0.84, "other_bonds_since_the_reactants": "N97–Al145 formed"}, {"state": "the leaving gas", "is": "a molecule of HBr", "lengths_Å": {"H105–Br146": 1.42}, "stiff_vibrations_per_cm": [2638], "bonded_neighbours_Å": {"H105": "Br146 1.42", "Br146": "H105 1.42"}, "bader_charges_e": {"H105": 0.13, "Br146": -0.13}, "homo_lumo_gap_eV": {"r²SCAN+rVV10": 6.8, "HSE06-D3(BJ)": 7.32}}]}, "structures": {"about": "Positions in Å of the reacting groups and the atoms that hold them, with the vacuum along +z. The slab is periodic in its plane, so two bonded atoms may be printed a cell apart. The minima and saddles are r²SCAN+rVV10's.", "the path's start": "Al87 0.59 8.78 17.51; Al89 3.36 10.20 17.55; N97 -1.70 6.71 19.24; N103 0.84 8.34 19.36; H104 0.36 7.43 19.49; H105 1.85 8.21 19.49; N109 3.64 9.56 19.24; H110 4.60 9.49 19.54; H111 3.16 10.03 20.01; Al145 0.39 9.19 21.05; Br146 -1.88 9.51 21.20; Br147 1.24 7.73 22.57; Br148 1.33 11.29 21.10", "saddle 1": "Al87 0.61 8.78 17.57; Al89 3.35 10.23 17.48; N97 -1.72 6.65 19.23; N103 1.07 8.54 19.37; H104 1.24 7.57 19.64; H105 2.30 9.03 19.39; N109 3.41 9.72 19.29; H110 4.25 9.29 19.66; H111 3.20 10.48 19.94; Al145 0.41 9.22 21.00; Br146 -1.88 9.51 21.12; Br147 1.14 7.67 22.52; Br148 1.31 11.34 21.31", "saddle 2": "Al87 0.61 8.73 17.53; Al89 3.33 10.23 17.49; N97 -1.83 6.97 19.34; N103 0.80 8.02 19.17; H104 1.60 8.41 19.66; H105 2.76 10.31 19.94; N109 3.58 9.97 19.38; H110 3.80 9.06 19.78; H111 4.43 10.59 19.59; Al145 -0.52 8.13 20.42; Br146 0.78 10.62 20.97; Br147 -2.48 9.43 21.00; Br148 -0.07 6.70 22.17", "the path's end": "Al87 0.59 8.77 17.57; Al89 3.34 10.20 17.45; N97 -1.91 6.94 19.37; N103 0.82 8.39 19.31; H104 1.06 9.24 19.83; H105 3.20 10.40 19.91; N109 3.66 9.69 19.28; H110 3.20 8.82 19.55; H111 4.66 9.69 19.53; Al145 -0.34 7.51 20.38; Br146 1.87 11.74 20.77; Br147 -1.18 8.73 22.11; Br148 0.46 5.38 20.93"}, "run_times": ["search for the step's paths with the learned potential PET-MAD and D3(BJ) (148 atoms): 9,970 s on 16 vCPUs (AMD EPYC).", "first guesses at the step's saddles with the learned potential PET-MAD and D3(BJ) (148 atoms): 603 s on 16 vCPUs (AMD EPYC).", "searches for saddles and their ends with a learned potential, and not DFT, 3 runs (148 atoms): 32 to 362 s each on one shared H100.", "turning groups about their bonds, with no energies: 2 s on 4 vCPUs (AMD EPYC).", "relaxations with a learned potential, and not DFT, 2 runs (146 to 148 atoms): 34 to 49 s each on one shared H100.", "checks of the proposed structures with the learned potential PET-MAD and D3(BJ), 2 runs (148 atoms): 31 to 535 s each on 8 vCPUs (AMD EPYC).", "r²SCAN+rVV10 relaxation in our DFT code, with the learned potential PET-MAD choosing the steps, 10 runs (144 to 148 atoms): 33 to 134 s each on 16 vCPUs (AMD EPYC, AMD EPYC 9755, Intel Xeon, Intel Xeon 6975P-C).", "r²SCAN+rVV10 single point in our DFT code, with a search for lower electronic states, 16 runs (144 to 148 atoms): 32 to 145 s each on 16 vCPUs (AMD EPYC, Intel Xeon).", "r²SCAN+rVV10 relaxation of a molecule in our DFT code, with the learned potential PET-MAD choosing the steps, 2 runs (2 to 4 atoms): 33 to 41 s each on 8 vCPUs (Intel Xeon).", "r²SCAN+rVV10 single point of a molecule in our DFT code, with a search for lower electronic states, 2 runs (2 to 4 atoms): 31 to 48 s each on 8 vCPUs (AMD EPYC 9755, Intel Xeon).", "r²SCAN+rVV10 search for saddles and their ends in our DFT code, with the learned potential PET-MAD choosing the steps (148 atoms): 2,189 s on 16 vCPUs (Intel Xeon 6975P-C).", "search for the lowest product with the learned potential PET-MAD and D3(BJ) (148 atoms): 711 s on 16 vCPUs (AMD EPYC).", "rev-vdW-DF2 single point in our DFT code, with a search for lower electronic states, 2 runs (144 to 146 atoms): 37 s each on 16 vCPUs (AMD EPYC).", "RPBE single point in our DFT code, with a search for lower electronic states, 2 runs (144 to 146 atoms): 17 to 18 s each on 16 vCPUs (AMD EPYC).", "HSE06-D3(BJ) single point in our DFT code, with a search for lower electronic states (146 atoms): 130 s on 16 vCPUs (AMD EPYC).", "ωB97M-V single point in our DFT code, with a search for lower electronic states (146 atoms): 566 s on 16 vCPUs (AMD EPYC).", "rev-vdW-DF2 single point of a molecule in our DFT code, with a search for lower electronic states, 2 runs (2 to 4 atoms): 14 to 19 s each on 8 vCPUs (Intel Xeon).", "RPBE single point of a molecule in our DFT code, with a search for lower electronic states, 2 runs (2 to 4 atoms): 8 to 9 s each on 8 vCPUs (Intel Xeon).", "HSE06-D3(BJ) single point of a molecule in our DFT code, with a search for lower electronic states, 2 runs (2 to 4 atoms): 15 to 23 s each on 8 vCPUs (Intel Xeon).", "ωB97M-V single point of a molecule in our DFT code, with a search for lower electronic states, 2 runs (2 to 4 atoms): 54 to 56 s each on 8 vCPUs (Intel Xeon).", "HSE06-D3(BJ) single point in our DFT code, with a search for lower electronic states (144 atoms): 16 s on one H200.", "ωB97M-V single point in our DFT code, with a search for lower electronic states (144 atoms): 23 s on one H200.", "rev-vdW-DF2 single points on 5 structures in our DFT code, with a search for lower electronic states (148 atoms): 145 s on 16 vCPUs (AMD EPYC).", "RPBE single points on 5 structures in our DFT code, with a search for lower electronic states (148 atoms): 97 s on 16 vCPUs (AMD EPYC).", "HSE06-D3(BJ) single points on 5 structures in our DFT code, with a search for lower electronic states (148 atoms): 501 s on 16 vCPUs (AMD EPYC).", "ωB97M-V single points on 5 structures in our DFT code, with a search for lower electronic states (148 atoms): 2,054 s on 16 vCPUs (AMD EPYC).", "r²SCAN+rVV10 force constants by finite differences in our DFT code, 6 runs (144 to 148 atoms): 197 to 1,334 s each on 16 vCPUs (AMD EPYC, Intel Xeon).", "r²SCAN+rVV10 force constants by finite differences in our DFT code, 2 runs (2 to 4 atoms): 39 to 77 s each on 8 vCPUs (Intel Xeon)."]}